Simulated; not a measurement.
{"fragment": "CCHCCH(O)CH2CH2CC", "formula": "C8H6O", "face": "Ir(100)", "about": "Part of a network of reactions for the thermal atomic layer deposition of Ir on itself. The slab was cut from the crystal at rev-vdW-DF2's lattice (a = 3.859 Å), and is 7.7 Å thick, with its lowest 60% of atoms held. In rev-vdW-DF2 its surface energy is 22% above that of the lowest face that was tried, (111). In rev-vdW-DF2's tests of this slab with Cl, CO and an adatom, a finer k-mesh than the energies' moved an energy of adsorption by up to 0.009 eV (0.5%), a wider cell (where the site was the same) by 0.02 eV (0.9%), and more held layers by 0.06 eV (3.3%), where the percentages are of those energies' mean size. This face is as it was cut. A real clean Ir(100) takes on a denser, nearly hexagonal top layer, which many adsorbates undo, and which wasn't calculated.", "method": "Plane-wave PAW DFT. rev-vdW-DF2 made the structures and vibrations, from starts that learned potentials proposed, and r²SCAN+rVV10, optB88-vdW and RPBE are single points on those structures. optB88-vdW is close kin to rev-vdW-DF2, so their agreement shows little, and RPBE has no dispersion, so it binds large fragments too weakly. A star marks what is adsorbed. Each fragment is alone in its cell on a clean face, where a film that grows is crowded and rough. Energies are electronic, with no zero-point energy unless they say so. The slab is Ir80, with its lowest 48 atoms held, in a cell of 1.19 nm² by 25 Å, with a dipole correction. Its k-mesh is 2×2 shifted for structures and 3×3 shifted for energies, which are extrapolated from a Gaussian smearing of 0.2 eV. Each energy had a search for lower electronic states. rev-vdW-DF2's also tested for a magnet, and the other methods have spin only where it found one. Free molecules and solids were relaxed in rev-vdW-DF2 too, in cells and meshes of their own, and each method has one cutoff for them and the slab. Atoms count as bonded within 1.22 times the sum of their covalent radii plus 0.1 Å, and hollows of different stacking aren't told apart. Wavenumbers are with the slab held still, so by the reduced mass the stretch of a bond to one of its atoms is too low, by up to about half where that atom is much the lighter.", "search": "The learned potential PET-MAD relaxed 112 starts, which were made by docking it at random sites. It then tried 96 changes to the lowest. Another learned potential relaxed 144 more starts. DFT relaxed 5 of the proposed structures.", "known_errors": ["Against 9 binding energies of H, O and small molecules on Ru, Rh and Ir, derived from measurements, the mean absolute error was 0.33 eV (29% of the mean size) in rev-vdW-DF2, 0.49 (43%) in r²SCAN+rVV10, 0.33 (29%) in optB88-vdW and 0.29 (25%) in RPBE. In rev-vdW-DF2, all of them were too strong. RPBE's error is mostly that of NH₃ and two alkanes, which it binds too weakly or not at all. In rev-vdW-DF2, 7 differences between them of over 0.2 eV (0.61 on average) were 25% off, and 100% had the right sign. So rev-vdW-DF2 missed our pass mark (0.2 eV and 25%, with differences under 50% off and 85% right in sign). Trends between faces are barely tested. No measured case had a halogen, a precursor or a large ligand, or was on Mo or a compound.", "A random 75 early fragments were searched again, about three times as hard and from another seed. In rev-vdW-DF2 that found a state over 0.1 eV lower (3% of a mean formation energy) in 6 of them, by at most 0.8 eV. The larger ones among them had had about 50 to 65 starts on PET-MAD, where later ones have 112."], "first_starts_that_became_something_else_on_PET-MAD": {"CCHCC(O)CH2CH2CC* + H*": 12, "cyclo[C(CHC)CH(CH2CH2CC)O]*": 8, "CCCH2CH2CH(O)CCC* + H*": 3, "cyclo[C(C)CCHCCH(O)CH2CH2]*": 2, "others": 13}, "formation_energy_eV": {"reaction": "8 CH4(g) + H2O(g) → CCHCCH(O)CH2CH2CC* + 14 H2(g)", "rev-vdW-DF2": 7.01, "r²SCAN+rVV10": 7.63, "optB88-vdW": 7.19, "RPBE": 10.27, "range": "3.26 eV, 41% of their mean size (0.62 eV without RPBE)", "signs": "agree"}, "in_rev-vdW-DF2": {"bonded": "C to 3 Ir; C to 2 Ir (×3); O to 2 Ir; C to 1 Ir", "bonds_to_the_slab_Å": {"C1–Ir(s)": [2.02, 2.03, 2.44], "C2–Ir(s)": [2.09, 2.1], "O11–Ir(s)": [2.07, 2.12], "C12–Ir(s)": [2.04, 2.21], "C13–Ir(s)": [2.25], "C15–Ir(s)": [1.94, 1.97]}, "own_bonds_Å": {"C1–C2": 1.42, "C2–C3": 1.5, "C3–C6": 1.55, "C6–C9": 1.54, "C9–O11": 1.44, "C9–C12": 1.52, "C12–C13": 1.43, "C13–C15": 1.45}, "bader_charge_e": -1.29, "bader_charges_e": {"C1": -0.32, "C2": -0.23, "C3": 0.07, "C6": 0.05, "C9": 0.48, "O11": -0.93, "C12": -0.23, "C13": -0.07, "C15": -0.31}, "work_function_eV": {"clean": 5.81, "with_it": 4.71}, "d_band_centre_of_the_bonded_atoms_when_clean_eV": -2.02, "largest_move_of_a_slab_atom_Å": 0.18, "wavenumbers_cm-1": "150 182 197 244 253 324 348 363 367 395 418 427 459 502 530 562 585 622 692 770 810 839 871 934 969 1021 1072 1120 1156 1176 1204 1260 1273 1296 1309 1327 1345 1404 1413 2879 2924 2941 2962 2986 3016", "poses_and_their_eV_above_it_on_the_structures_mesh": [["C to 3 Ir; C to 2 Ir (×3); O to 2 Ir; C to 1 Ir", 0.0], ["C to 3 Ir; C to 2 Ir (×3); O to 2 Ir; C to 1 Ir", 0.06], ["C to 3 Ir; C to 2 Ir (×3); O to 2 Ir; C to 1 Ir", 0.12], ["C to 2 Ir (×4); O to 1 Ir; C to 1 Ir", 0.46]], "structure_Å": "C1 0.00 0.00 1.21; C2 0.09 1.36 1.61; C3 -0.04 2.19 2.86; H4 0.57 1.73 3.65; H5 0.41 3.16 2.63; C6 -1.47 2.42 3.42; H7 -1.39 3.19 4.20; H8 -1.82 1.50 3.91; C9 -2.61 2.82 2.46; H10 -3.53 2.87 3.07; O11 -2.77 1.71 1.56; C12 -2.49 4.10 1.66; C13 -3.18 5.29 2.04; H14 -3.85 5.36 2.91; C15 -2.84 6.49 1.29; Ir(s) -1.35 -1.02 0.08; Ir(s) -1.28 1.73 0.05; Ir(s) 1.37 -0.99 0.09; Ir(s) 1.42 1.77 0.05; Ir(s) -4.19 1.73 0.05; Ir(s) -4.10 4.44 0.17; Ir(s) -1.28 4.40 0.04; Ir(s) -4.15 7.26 0.07; Ir(s) -1.40 7.15 0.13"}, "run_times": ["a search for a fragment's poses with the learned potential PET-MAD (95 atoms): 821 s on 16 vCPUs (AMD EPYC).", "relaxations with a learned potential, and not DFT (95 atoms): 20 s on one shared H100.", "rev-vdW-DF2 relaxation of a slab, 6 runs (80 to 95 atoms): 58 to 275 s each on 16 vCPUs (AMD EPYC, Intel Xeon).", "rev-vdW-DF2 single point on a slab, with a search for lower electronic states, 3 runs (80 to 95 atoms): 29 to 641 s each on 16 vCPUs (AMD EPYC).", "r²SCAN+rVV10 single point on a slab, with a search for lower electronic states, 2 runs (80 to 95 atoms): 193 to 658 s each on 16 vCPUs (AMD EPYC, Intel Xeon).", "optB88-vdW single point on a slab, with a search for lower electronic states, 2 runs (80 to 95 atoms): 49 to 88 s each on 16 vCPUs (AMD EPYC, Intel Xeon).", "RPBE single point on a slab, with a search for lower electronic states, 2 runs (80 to 95 atoms): 56 to 127 s each on 16 vCPUs (AMD EPYC, Intel Xeon).", "rev-vdW-DF2 force constants of an adsorbate by finite differences in the DFT code, 3 runs (95 atoms): 887 to 980 s each on 16 vCPUs (AMD EPYC)."]}